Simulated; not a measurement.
{"formula": "K2CoCr4O14·2H2O", "space_group": "P-1", "property": "magnetic ordering temperature, exchange couplings and magnons", "method": {"name": "r²SCAN+U (U = 2.3 eV on Co and 1 eV on Cr) fit to collinear orders' energies, with a classical Monte Carlo", "program": "The DFT code and UppASD 6.0.2", "known_error": "On oxides and fluorides with a U it was mostly too low, and came within a quarter of the measured ordering temperature for 7 of 9 in our first test but only 1 of 11 in a second, where it gave 0.1 to 2 times the measured one, and it was far too high for a ferromagnetic iodide."}, "notes": ["These values belong to the calculated collinear order, which may well not be the real one, and another order would have others.", "The couplings are from the energies of collinear orders, with the relaxed crystal held. 14 runs were made, in cells of up to 54 atoms. The k-meshes have 18 points.", "The Curie–Weiss temperature is much rougher than an ordering temperature, and can have the wrong sign where couplings compete.", "A coupling's neighbours are the number of such pairs that an atom of its first site has, on average.", "With the same couplings, quantum spins S would have mean-field and Curie–Weiss temperatures (S + 1)/S times as large as these classical ones.", "With a U the couplings and magnons may still be too strong. Classical spins order too low, which can hide that in the temperature.", "The remaining notes are on the crystal's structure and ground state.", "In our tests on oxides, the gap in r²SCAN with a U missed measured ones by 0.5 eV on average, and was about as often too wide as too narrow.", "r²SCAN+U can choose the wrong magnetic order, or give one to a crystal that really has none."], "caution": "The crystal's structure or ground state is in some doubt; see the notes after the results.", "values": {"curie_temperature_K": 0.12, "mean_field_temperature_K": 0.17, "curie_weiss_temperature_K": 0.17, "model_keeps_the_order": true, "magnon_bandwidth_meV": 0.058, "spin_wave_stiffness_meV_Å2": 0.22, "exchange_stiffness_pJ_per_m": 0.0, "mean_spins_with_what_they_induce_μB": {"Co": 3.0}, "chief_couplings": [{"pair": "Co–Co", "distance_Å": 6.75, "neighbours": 2, "J_meV": 0.0}, {"pair": "Co–Co", "distance_Å": 7.71, "neighbours": 2, "J_meV": 0.01}, {"pair": "Co–Co", "distance_Å": 7.84, "neighbours": 2, "J_meV": 0.01}]}, "structure": {"cell": {"a": 6.751, "b": 7.704, "c": 7.839, "alpha": 88.67, "beta": 81.05, "gamma": 64.08}, "sites": [["K", "2i", 0.2943, 0.2578, 0.3275], ["Co", "1a", 0, 0, 0], ["Cr", "2i", 0.2562, 0.7979, 0.3381], ["Cr", "2i", 0.276, 0.4984, 0.8388], ["O", "2i", 0.0313, 0.7888, 0.4269], ["O", "2i", 0.164, 0.7176, 0.9213], ["O", "2i", 0.1526, 0.4768, 0.6887], ["O", "2i", 0.2055, 0.9499, 0.1833], ["O", "2i", 0.2446, 0.0474, 0.8318], ["O", "2i", 0.2775, 0.3456, 0.9834], ["O", "2i", 0.3707, 0.8599, 0.4734], ["O", "2i", 0.4434, 0.5622, 0.252], ["H", "2i", 0.1867, 0.096, 0.7252], ["H", "2i", 0.2606, 0.1537, 0.8856]], "relaxed_in": "r²SCAN+U (U = 2.3 eV on Co and 1 eV on Cr)", "starting_structure": "a calculated one from the Materials Project"}, "ground_state": {"method": "r²SCAN+U", "program": "dft", "energy_above_hull_meV_per_atom": 2, "magnetic_order": "ferromagnetic", "kind_of_order_is_decided_in_this_method": false}, "notes_on_the_results": {"notes": ["They are fitted to E = −Σ J e·e over pairs of unit vectors, so a positive J favours parallel spins. There are 4 couplings, out to 7.8 Å, which take in those of longer bonds. Of the couplings, 1 is too small to tell from none, and taken as none. The fit misses the energies by 0.00 meV per spin, where those energies span 0.04 meV per spin.", "All of one atom's couplings add up to: Co +0.04 meV.", "In the model this order is stable against every small turn, so no spiral, canting or other order lies lower.", "The magnons are from linear spin-wave theory without anisotropy. Their stiffness is the geometric mean of three principal values that run from 0.07 to 0.45 meV Å².", "The remaining notes are on the crystal's structure and ground state.", "The magnetic order is undecided, since the lowest states are too close to rank with confidence."]}, "run_times": {"this_property": ["r²SCAN+U single point, 14 runs (54 atoms, 18 k-points, spin-polarised): 24 to 49 s each on 16 vCPUs (AMD EPYC), summing to 7.3 min.", "UppASD, classical Heisenberg Monte Carlo temperature scan with the model's ground state and spin waves (1 spin and 3 couplings per cell, supercells of some thousands of spins): 24 s on 16 vCPUs (AMD EPYC).", "Together these used 2.1 vCPU-hours."]}}